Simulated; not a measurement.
{"material": "amorphous SiO₂/largely crystalline HfO₂ with an oxide layer of 50% Li and 50% Mg", "family": "dipole layers between amorphous silica and largely crystalline hafnia", "design": {"dopant": "Li", "codopant": "Mg", "share": 50}, "added_cations_1e14_per_cm2": {"Li": 3.63, "Mg": 3.63}, "method": "Learned potentials made this structure. NEP89 quenched the two films, and PET-MAD relaxed them, and then, with every mass set to 25 u, melted the middle of the stack at 5000 K, held it at 3200 K for 4.5 ps, cooled it to 1400 K in 9 ps and then to 100 K, and relaxed it. r²SCAN at 500 eV (PAW, Γ point, dipole correction) then relaxed it for up to 12 steps, towards 0.12 eV/Å. Atoms tagged 0 stayed where the potentials put them, and those tagged 2 moved as one body. The undoped stacks' and crystalline oxides' values were calculated beforehand in the DFT code, with the same PAW files. A threshold shift is the vacuum step of a blank, which is the same stack with a layer of HfO₂, less this stack's.", "check_against_measurements": "This method missed its check: for six elements, differences between mean shifts were 0.32 V off, where 0.25 was allowed and predicting no change gives 0.44. That supports a large change's direction, and not its size. The other quantities are unchecked. No measured shift was compared for Li.", "limits": "There is no silicon channel, gate metal or fixed charge, and the layer was put at the interface by hand. The potentials have no explicit long-range electrostatics. PET-MAD's energies favour large dipoles more than r²SCAN's do, so it probably exaggerates differences between layers. The slab's free faces can set its gap. The melt's height is fixed by an assumed volume for each oxide, which the added thickness mostly repeats.", "note": "This is one small glass. Its step scatters from glass to glass by 0.6 to 1.2 V, depending on the layer, so only the mean of many is a prediction. A state's shares are as the DFT code divides it among the atoms, and another division would give other shares.", "zero_of_the_shifts": "The blank only adds HfO₂ to HfO₂, which should shift nothing, yet its vacuum step lies 0.26 ± 0.05 V from that of the stack with no layer, for an unknown cause. So the zero of these shifts is unsure by about that much, and those from the blank were mostly more negative than the measured ones.", "threshold_shift_of_all_cells_V": {"mean": -0.678, "standard_error": 0.085, "cells": 128, "mean_from_the_stack_with_no_layer": -0.414}, "r2SCAN": {"vacuum_step_hafnia_less_silica_eV": -0.71, "slab_gap_eV": 4.412, "highest_filled_state_shares": {"Si": 0.0, "O": 0.94, "Hf": 0.03, "Li": 0.01, "Mg": 0.02}, "lowest_empty_state_shares": {"Si": 0.01, "O": 0.39, "Hf": 0.6, "Li": 0.0, "Mg": 0.0}, "threshold_shift_V": -1.432, "largest_force_left_eV_per_angstrom": 0.106, "dopants": {"Li": {"effective_coordination_number": 2.68, "oxygen_bond_angstrom": 1.953, "share_of_its_oxygens_on_Si": 0.8, "share_of_its_oxygens_on_Hf": 0.4}, "Mg": {"effective_coordination_number": 4.27, "oxygen_bond_angstrom": 2.001, "share_of_its_oxygens_on_Si": 0.41, "share_of_its_oxygens_on_Hf": 0.82}}, "Si_O_Si_bridges": 39, "oxygens_on_one_Si": 19, "O_O_bonds": 0}, "structure_from_the_learned_potentials": {"cell_angstrom": [10.5, 10.5, 28.0], "elements": "Si Si O O O Si O Si Si O O Si O O Si O O O O O O Si O O Si Si Si Si O O O Si O O O O Si O Si O O O O O Si O O O Si O O Si O Si O O Si O O O Si O Si O O O O O Si O Si O Hf O Hf O O O O O O O O O Hf Hf Hf Hf O O O O O O O Hf Hf Hf O O O O O Hf Hf O O O O Hf O Hf O O O Hf O Hf Hf O Hf O O Hf O O O O Hf Hf Hf O Hf O O O O O Hf O Hf O O O Li Li Li Mg O Mg Mg O Li O Mg O O O", "tags": "11010011101110000100101101000010011000100000001101111100010111110011101111111111112121212122211211222122222122221212212212121221212111212111122211111111111111", "positions_angstrom": [[1.219, 4.962, 11.177], [5.723, 7.528, 9.582], [6.332, 1.3, 5.279], [2.1, 5.422, 18.691], [5.314, 8.679, 8.487], [4.929, 1.329, 6.133], [6.366, 1.428, 10.948], [9.575, 3.425, 9.89], [9.502, 4.072, 18.121], [9.841, 3.925, 7.006], [7.121, 3.601, 12.236], [0.897, 6.531, 18.95], [1.974, 2.214, 13.573], [1.359, 10.039, 5.526], [8.41, 9.022, 7.473], [3.289, 8.158, 5.706], [5.456, 6.79, 6.502], [10.123, 4.677, 10.799], [3.045, 9.826, 7.719], [9.927, 9.384, 7.044], [4.451, 6.619, 10.072], [8.284, 3.799, 7.468], [3.903, 4.238, 13.013], [10.145, 7.143, 14.872], [10.483, 0.13, 6.171], [8.282, 8.643, 10.614], [7.74, 1.018, 6.054], [6.879, 6.454, 7.197], [4.402, 2.863, 6.213], [0.426, 1.409, 7.041], [3.893, 1.806, 11.762], [3.821, 6.833, 6.485], [3.861, 0.31, 5.443], [6.107, 3.852, 15.252], [7.459, 6.186, 13.607], [8.003, 7.577, 6.868], [0.567, 2.962, 7.432], [3.082, 6.84, 7.964], [3.04, 2.957, 12.517], [7.867, 2.301, 7.04], [8.279, 9.181, 9.065], [9.19, 0.723, 5.3], [6.716, 6.516, 8.816], [3.444, 5.372, 5.859], [4.472, 10.071, 8.492], [1.948, 3.514, 6.858], [10.1, 10.374, 13.599], [4.331, 10.463, 10.044], [2.856, 9.693, 6.088], [5.235, 6.309, 12.517], [8.986, 2.289, 10.918], [3.396, 5.798, 9.119], [6.61, 8.151, 10.834], [7.567, 2.11, 11.785], [8.104, 3.951, 9.06], [0.556, 2.949, 9.05], [3.469, 4.04, 6.808], [9.17, 7.477, 11.197], [7.447, 10.14, 6.835], [7.778, 8.999, 13.761], [2.746, 1.528, 14.863], [3.756, 8.073, 13.39], [0.865, 6.823, 15.861], [2.036, 5.49, 9.878], [3.98, 4.497, 8.313], [5.157, 0.792, 7.666], [1.875, 3.514, 11.504], [7.824, 1.235, 13.187], [4.978, 0.653, 11.377], [7.414, 4.981, 6.772], [8.605, 10.221, 13.088], [8.495, 10.008, 11.458], [7.858, 6.543, 18.617], [1.4, 6.046, 12.333], [7.666, 1.153, 18.567], [2.547, 10.439, 14.843], [6.015, 5.505, 18.706], [7.683, 7.504, 16.885], [4.149, 4.96, 17.21], [4.68, 2.353, 16.964], [9.566, 0.474, 18.816], [5.129, 10.349, 15.96], [2.388, 9.601, 22.712], [5.934, 2.717, 19.093], [2.386, 2.916, 21.187], [4.207, 1.292, 18.649], [5.885, 8.165, 21.192], [5.881, 8.123, 13.086], [4.136, 6.762, 20.706], [5.992, 7.904, 18.977], [9.387, 9.597, 22.717], [7.635, 9.284, 20.9], [2.385, 1.54, 22.659], [1.992, 7.984, 15.61], [7.804, 10.117, 17.129], [4.138, 0.251, 22.284], [3.765, 8.841, 15.174], [6.182, 8.963, 17.183], [2.386, 6.791, 22.662], [0.636, 9.284, 20.896], [0.639, 6.763, 20.705], [4.255, 1.927, 14.422], [0.636, 4.034, 20.894], [5.886, 2.917, 21.187], [7.637, 0.25, 22.285], [2.384, 4.349, 22.713], [7.634, 6.764, 20.706], [4.068, 8.107, 17.212], [4.135, 1.513, 20.703], [7.636, 5.5, 22.285], [0.638, 1.512, 20.701], [9.386, 2.916, 21.186], [0.263, 3.315, 17.436], [5.887, 4.345, 22.716], [5.811, 0.084, 18.608], [4.136, 5.5, 22.288], [7.637, 1.512, 20.702], [6.084, 4.756, 13.454], [0.637, 5.5, 22.284], [9.387, 6.787, 22.66], [0.845, 1.21, 18.24], [4.136, 4.035, 20.899], [2.194, 7.749, 19.145], [9.386, 8.166, 21.191], [8.995, 2.911, 19.105], [4.139, 9.287, 20.895], [9.386, 1.536, 22.655], [5.328, 10.05, 12.5], [2.387, 8.167, 21.19], [4.186, 6.556, 18.554], [0.637, 0.251, 22.283], [2.498, 2.691, 18.895], [2.326, 4.0, 17.173], [0.498, 7.252, 17.443], [5.886, 9.594, 22.721], [5.732, 8.07, 15.11], [9.387, 4.347, 22.714], [2.135, 2.156, 16.219], [6.066, 3.943, 17.412], [0.586, 10.152, 16.966], [5.882, 1.637, 15.494], [5.887, 1.535, 22.654], [7.637, 4.035, 20.897], [5.883, 6.786, 22.662], [8.508, 5.865, 11.838], [0.468, 1.313, 12.864], [0.019, 7.337, 12.788], [8.205, 7.368, 14.964], [1.508, 5.34, 15.889], [2.045, 8.927, 17.59], [9.486, 9.28, 17.718], [7.29, 2.221, 16.882], [0.704, 9.796, 15.053], [8.14, 4.721, 17.441], [3.311, 6.243, 12.767], [9.955, 5.487, 18.86], [2.602, 0.118, 18.492], [9.237, 7.983, 19.151]]}, "structure_after_r2SCAN": {"cell_angstrom": [10.5, 10.5, 28.0], "elements": "Si Si O O O Si O Si Si O O Si O O Si O O O O O O Si O O Si Si Si Si O O O Si O O O O Si O Si O O O O O Si O O O Si O O Si O Si O O Si O O O Si O Si O O O O O Si O Si O Hf O Hf O O O O O O O O O Hf Hf Hf Hf O O O O O O O Hf Hf Hf O O O O O Hf Hf O O O O Hf O Hf O O O Hf O Hf Hf O Hf O O Hf O O O O Hf Hf Hf O Hf O O O O O Hf O Hf O O O Li Li Li Mg O Mg Mg O Li O Mg O O O", "tags": "11010011101110000100101101000010011000100000001101111100010111110011101111111111112121212122211211222122222122221212212212121221212111212111122211111111111111", "positions_angstrom": [[1.198, 5.025, 11.143], [5.726, 7.53, 9.584], [6.332, 1.3, 5.279], [2.039, 5.648, 18.638], [5.314, 8.679, 8.487], [4.929, 1.329, 6.133], [6.339, 1.548, 10.919], [9.581, 3.45, 9.884], [9.446, 4.319, 18.06], [9.841, 3.925, 7.006], [7.135, 3.728, 12.196], [0.835, 6.763, 18.897], [1.925, 2.353, 13.526], [1.359, 10.039, 5.526], [8.41, 9.022, 7.473], [3.289, 8.158, 5.706], [5.456, 6.79, 6.502], [10.109, 4.733, 10.754], [3.045, 9.826, 7.719], [9.927, 9.384, 7.044], [4.46, 6.614, 10.059], [8.284, 3.799, 7.468], [3.871, 4.348, 12.938], [10.104, 7.247, 14.792], [10.483, 0.13, 6.171], [8.257, 8.69, 10.625], [7.74, 1.018, 6.054], [6.879, 6.454, 7.197], [4.402, 2.863, 6.213], [0.426, 1.409, 7.041], [3.862, 1.892, 11.714], [3.821, 6.833, 6.485], [3.861, 0.31, 5.443], [6.033, 4.049, 15.2], [7.402, 6.32, 13.585], [8.003, 7.577, 6.868], [0.567, 2.962, 7.432], [3.082, 6.84, 7.964], [3.02, 3.052, 12.468], [7.867, 2.301, 7.04], [8.279, 9.181, 9.065], [9.19, 0.723, 5.3], [6.716, 6.516, 8.816], [3.444, 5.372, 5.859], [4.472, 10.071, 8.492], [1.948, 3.514, 6.858], [10.063, 10.52, 13.541], [4.329, 10.508, 10.028], [2.856, 9.693, 6.088], [5.174, 6.434, 12.514], [8.989, 2.34, 10.934], [3.397, 5.801, 9.118], [6.596, 8.182, 10.828], [7.543, 2.22, 11.764], [8.104, 3.951, 9.06], [0.556, 2.949, 9.05], [3.469, 4.04, 6.808], [9.156, 7.54, 11.222], [7.447, 10.14, 6.835], [7.741, 9.122, 13.748], [2.697, 1.719, 14.836], [3.7, 8.196, 13.366], [0.827, 7.01, 15.799], [2.011, 5.548, 9.844], [3.98, 4.497, 8.313], [5.157, 0.792, 7.666], [1.857, 3.578, 11.441], [7.772, 1.34, 13.155], [4.96, 0.75, 11.342], [7.414, 4.981, 6.772], [8.562, 10.335, 13.059], [8.434, 10.075, 11.438], [7.816, 6.779, 18.563], [1.36, 6.108, 12.302], [7.597, 1.4, 18.521], [2.502, 10.633, 14.825], [5.977, 5.749, 18.649], [7.644, 7.752, 16.838], [4.11, 5.196, 17.171], [4.608, 2.59, 16.917], [9.5, 0.732, 18.75], [5.06, 10.548, 15.9], [2.329, 9.846, 22.654], [5.872, 2.96, 19.036], [2.327, 3.162, 21.129], [4.143, 1.523, 18.601], [5.826, 8.411, 21.134], [5.839, 8.237, 13.078], [4.077, 7.008, 20.648], [5.924, 8.145, 18.92], [9.328, 9.842, 22.659], [7.576, 9.53, 20.842], [2.326, 1.786, 22.601], [1.897, 8.221, 15.544], [7.723, 10.371, 17.067], [4.079, 0.497, 22.226], [3.702, 9.023, 15.12], [6.123, 9.191, 17.128], [2.327, 7.036, 22.604], [0.577, 9.529, 20.839], [0.58, 7.008, 20.648], [4.204, 2.118, 14.38], [0.577, 4.279, 20.836], [5.827, 3.163, 21.129], [7.578, 0.495, 22.227], [2.325, 4.594, 22.655], [7.576, 7.01, 20.648], [3.989, 8.315, 17.153], [4.076, 1.758, 20.645], [7.578, 5.746, 22.228], [0.58, 1.758, 20.643], [9.327, 3.162, 21.128], [0.217, 3.573, 17.389], [5.828, 4.591, 22.658], [5.742, 0.324, 18.551], [4.077, 5.746, 22.23], [7.578, 1.758, 20.644], [6.051, 4.878, 13.395], [0.578, 5.745, 22.227], [9.328, 7.033, 22.602], [0.787, 1.453, 18.178], [4.078, 4.28, 20.841], [2.111, 7.989, 19.08], [9.327, 8.412, 21.133], [8.922, 3.167, 19.042], [4.08, 9.532, 20.838], [9.327, 1.782, 22.597], [5.303, 10.157, 12.472], [2.328, 8.412, 21.132], [4.144, 6.789, 18.506], [0.578, 0.497, 22.225], [2.439, 2.924, 18.849], [2.303, 4.223, 17.133], [0.432, 7.422, 17.37], [5.827, 9.84, 22.663], [5.67, 8.253, 15.087], [9.328, 4.592, 22.656], [2.078, 2.369, 16.178], [6.014, 4.184, 17.36], [0.517, 10.385, 16.915], [5.818, 1.839, 15.485], [5.828, 1.78, 22.596], [7.578, 4.28, 20.839], [5.824, 7.031, 22.604], [8.49, 5.928, 11.865], [0.419, 1.462, 12.789], [-0.006, 7.418, 12.757], [8.179, 7.504, 14.931], [1.537, 5.558, 15.813], [1.977, 9.163, 17.524], [9.402, 9.542, 17.659], [7.224, 2.465, 16.842], [0.664, 10.005, 15.013], [8.099, 4.973, 17.362], [3.251, 6.344, 12.789], [9.885, 5.719, 18.838], [2.535, 0.354, 18.432], [9.199, 8.228, 19.087]]}, "run_times": ["melt and quench of 2 cells with the learned potential PET-MAD, 64 runs (158 atoms): 2,810 to 4,881 s each on 4 vCPUs (AMD EPYC, Intel Xeon).", "r²SCAN relaxation, 128 runs (158 atoms): 86 to 916 s each on 16 vCPUs (AMD EPYC, Intel Xeon).", "HSE06 single point, 4 runs (158 atoms): 367 to 1,049 s each on 16 vCPUs (AMD EPYC, Intel Xeon)."]}